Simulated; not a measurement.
{"material": "LuPt2B", "space_group": "P6_222 (180)", "method": "Plane-wave PAW DFT in our DFT code, on a perfect, fully ordered crystal, which may really be disordered, or stable only at another pressure or temperature. The main method, r²SCAN, relaxed it at 0 K within its space group, and searched its primitive cell for a lower electronic or magnetic state. Its Fermi surface is in r²SCAN, PBEsol, LAK (the meta-GGA of Lebeda, Aschebrock and Kümmel), HSE06 and r²SCAN with spin–orbit coupling, all from that structure and any moments, with no further search. Spin–orbit coupling is left out unless it's named. The interpolated bands were cut into sheets at a row of energies, for a thermal mean at 295 K, and Chambers's formula was summed over the electrons' semiclassical orbits on them, without magnetic breakdown. Except in any section on phonons, the scattering isn't calculated. Every state is assumed to have either the same mean free path λ or the same relaxation time, whose size then cancels from the weak-field Hall coefficient. In r²SCAN with spin–orbit coupling the sheets are the program's coarser ones, since the run with the usual ones failed. The Hall tensors for assumed scattering in r²SCAN with spin–orbit coupling, at 295 K, and any bands' parts of them, come instead from further runs, in which our own code summed the weak-field limit of Chambers's formula over the sheets' triangles, with no orbits. Those sheets were cut at the usual accuracy.", "definitions": "The Hall tensor R is that of E = (R B) × J, and is negative for electrons. Its mean is a third of its trace. The Hall density is 1/|eR|, from that mean, and counts the carriers only for a single round pocket. ρλ is the resistivity times an equal path, and its mean is that of the mean conductivity. The Hall mobility is the size of the mean R over the mean resistivity, so in an anisotropic metal it mixes directions. It's left out where the anisotropy is extreme, or puts it above the mobility for every choice of axes. The ballistic conductance is per area of the named plane. x lies along a, y in the plane of a and b, and z at right angles to both.", "tests": "Our tests, as shares of a Hall tensor's largest component (or of 0.5e-10 m³/C, if that is more), for assumed scattering: in the main method, finer meshes and sheets moved about 4,000 metals' tensors at 0 K by a median 0.3%, about one in 100 by over 10%, and the worst by 56%. Our own sum over the triangles stands in for the orbits where the usual sheets failed, where ρλ differs over tenfold between directions, or where the tensors at 0 and 295 K lie very far apart. In PBEsol, VASP with BoltzTraP2 repeated 131 cells of up to 8 atoms within a median 2.5% for equal paths and 5% for equal times, though a tenth were over about 20% off, and the worst 73%. The finer settings moved the mean transverse magnetoresistance at 100 T nm by a median 0.3% of itself and up to 20%, where it's over 0.001%. HSE06's k-mesh is twice as coarse as the others', and neither it nor the phonons' meshes were tested.", "lab_check": "Our Hall coefficients missed their lab check, which was fixed beforehand for equal paths. In 15 nonmagnetic compounds at room temperature, two of them silicides and none an aluminide, the main method's differed from the measured ones by a median 59%, with one sign wrong, and 5 of 14 elements' signs were wrong too. For equal times the compounds' differed by 57%, with no sign wrong. With the phonons' own scattering they differed by 39%, with no sign wrong, in the 14 that gave a value. Most of the measurements are of films or were read off figures, and three doubtful ones were left out. Other studies of three of our worst misses, which we looked for only afterwards, differ from those used by up to tenfold and lie nearer to ours, so these figures may overstate our errors up to twofold.", "series": ["Crystals in P6_222 with 3 B, 6 Pt and 3 X in the primitive cell: Hall coefficients"], "doubts": ["Some of these results are doubtful; see the notes after them."], "with_the_phonons'_scattering": "Its phonons weren't calculated, so its stability is unchecked too.", "Hall_coefficient_at_295_K_for_assumed_scattering_1e-10_m3_C": {"r²SCAN": {"equal_mean_free_paths": {"field along a": 23.7, "field along c": 13.7, "mean": 20.4}, "equal_relaxation_times": {"field along a": -7.21, "field along c": 5.62, "mean": -2.93}}, "PBEsol": {"equal_mean_free_paths": {"field along a": 22.1, "field along c": 13.3, "mean": 19.2}, "equal_relaxation_times": {"field along a": -6.81, "field along c": 5.75, "mean": -2.63}}, "LAK": {"equal_mean_free_paths": {"field along a": 24.5, "field along c": 14.3, "mean": 21.1}, "equal_relaxation_times": {"field along a": -6.34, "field along c": 8.69, "mean": -1.33}}, "HSE06": {"equal_mean_free_paths": {"field along a": 23.4, "field along c": 29.9, "mean": 25.6}, "equal_relaxation_times": {"field along a": -9.08, "field along c": 10.9, "mean": -2.41}}, "r²SCAN with spin–orbit coupling": {"equal_mean_free_paths": {"field along a": 19.7, "field along c": 38.1, "mean": 25.8}, "equal_relaxation_times": {"field along a": -18.5, "field along c": 31.6, "mean": -1.82}}}, "its_mean_for_equal_paths": {"sign": "All 5 methods with a value have it positive, though they share that assumption.", "range_across_methods_1e-10_m3_C": 6.6, "as_percent_of_their_mean_size": 29.0, "equal_times_give_the_opposite_sign_in": ["r²SCAN", "PBEsol", "LAK", "HSE06", "r²SCAN with spin–orbit coupling"]}, "by_band_in_r²SCAN_for_equal_paths": {"about": "The bands near the Fermi level, upwards in energy, but for those with next to no part. Two that a screw axis sticks together on a face of the zone count as one.", "bands": [{"percent_of_the_conductivity": 56.4, "part_of_the_mean_Hall_coefficient_1e-10_m3_C": 33.7}, {"percent_of_the_conductivity": 43.6, "part_of_the_mean_Hall_coefficient_1e-10_m3_C": -13.1}, {"percent_of_the_conductivity": 0.1, "part_of_the_mean_Hall_coefficient_1e-10_m3_C": -0.187}, {"percent_of_the_conductivity": 0.0, "part_of_the_mean_Hall_coefficient_1e-10_m3_C": -0.012}]}, "magnetoresistance": {"about": "The rise of the resistivity in a field, in % and to no finer than 0.001, for equal paths. It depends only on the field times the path. A mean is over fields and currents along x, y and z. These values have no lab check.", "transverse_mean": {"r²SCAN": {"100 T nm": 2.7, "1000 T nm": 100.0}, "PBEsol": {"100 T nm": 2.7, "1000 T nm": 100.0}, "LAK": {"100 T nm": 2.7, "1000 T nm": 100.0}, "HSE06": {"100 T nm": 2.6, "1000 T nm": 110.0}, "r²SCAN with spin–orbit coupling": {"100 T nm": 2.9, "1000 T nm": 110.0}}, "longitudinal_mean": {"r²SCAN": {"100 T nm": 0.92, "1000 T nm": 17.0}, "PBEsol": {"100 T nm": 0.95, "1000 T nm": 17.0}, "LAK": {"100 T nm": 0.91, "1000 T nm": 17.0}, "HSE06": {"100 T nm": 0.71, "1000 T nm": 15.0}, "r²SCAN with spin–orbit coupling": {"100 T nm": 0.94, "1000 T nm": 18.0}}, "in_r²SCAN_at_100_T_nm": {"field along x": {"current along x": 1.1, "current along y": 3.3, "current along z": 2.1}, "field along y": {"current along x": 3.2, "current along y": 1.2, "current along z": 2.1}, "field along z": {"current along x": 2.8, "current along y": 2.8, "current along z": 0.45}}}, "Fermi_surface": {"r²SCAN": {"rho_lambda_1e-16_ohm_m2": {"along a": 63.8, "along c": 52.8, "mean": 59.7}, "mean_speed_1e5_m_s": 3.33, "ballistic_conductance_1e15_S_m2": {"(0001)": 0.13, "(10-10)": 0.118, "(11-20)": 0.116, "(10-11)": 0.127}}, "PBEsol": {"rho_lambda_1e-16_ohm_m2": {"along a": 62.0, "along c": 51.6, "mean": 58.1}, "mean_speed_1e5_m_s": 3.18, "ballistic_conductance_1e15_S_m2": {"(0001)": 0.133, "(10-10)": 0.121, "(11-20)": 0.119, "(10-11)": 0.131}}, "LAK": {"rho_lambda_1e-16_ohm_m2": {"along a": 64.2, "along c": 53.0, "mean": 60.0}, "mean_speed_1e5_m_s": 3.43, "ballistic_conductance_1e15_S_m2": {"(0001)": 0.13, "(10-10)": 0.117, "(11-20)": 0.115, "(10-11)": 0.127}}, "HSE06": {"rho_lambda_1e-16_ohm_m2": {"along a": 66.4, "along c": 57.2, "mean": 63.0}, "mean_speed_1e5_m_s": 3.81, "ballistic_conductance_1e15_S_m2": {"(0001)": 0.121, "(10-10)": 0.113, "(11-20)": 0.111, "(10-11)": 0.121}}, "r²SCAN with spin–orbit coupling": {"rho_lambda_1e-16_ohm_m2": {"along a": 84.7, "along c": 74.7, "mean": 81.0}, "mean_speed_1e5_m_s": 3.07, "ballistic_conductance_1e15_S_m2": {"(0001)": 0.0936, "(10-10)": 0.0885, "(11-20)": 0.0879, "(10-11)": 0.0935}}}, "at_0_K": {"Hall_coefficient_1e-10_m3_C": {"r²SCAN": {"equal_mean_free_paths": {"field along a": 36.1, "field along c": 27.8, "mean": 33.3}, "equal_relaxation_times": {"field along a": -3.91, "field along c": 8.53, "mean": 0.239}}, "PBEsol": {"equal_mean_free_paths": {"field along a": 33.3, "field along c": 16.7, "mean": 27.7}, "equal_relaxation_times": {"field along a": -4.25, "field along c": 8.44, "mean": -0.017}}, "LAK": {"equal_mean_free_paths": {"field along a": 34.9, "field along c": 31.7, "mean": 33.8}, "equal_relaxation_times": {"field along a": -1.38, "field along c": 13.1, "mean": 3.45}}, "HSE06": {"equal_mean_free_paths": {"field along a": 27.7, "field along c": 41.5, "mean": 32.3}, "equal_relaxation_times": {"field along a": -5.43, "field along c": 13.2, "mean": 0.766}}, "r²SCAN with spin–orbit coupling": {"equal_mean_free_paths": {"field along a": 30.6, "field along c": 57.4, "mean": 39.5}, "equal_relaxation_times": {"field along a": -19.0, "field along c": 36.1, "mean": -0.615}}}, "largest_change_of_a_component_with_finer_meshes_and_sheets_in_r²SCAN": {"equal_mean_free_paths": {"1e-10_m3_C": 0.44, "percent_of_the_largest_component": 1.2}, "equal_relaxation_times": {"1e-10_m3_C": 0.17, "percent_of_the_largest_component": 2.0}}}, "copper_calculated_likewise": {"Hall_coefficient_at_295_K_1e-10_m3_C": {"with_the_phonons'_scattering": {"r²SCAN": -0.399, "PBEsol": -0.389, "RPBE": -0.477}, "equal_mean_free_paths": {"r²SCAN": -0.357, "PBEsol": -0.358, "LAK": -0.35, "HSE06": -0.375}, "equal_relaxation_times": {"r²SCAN": -0.452, "PBEsol": -0.453, "LAK": -0.444, "HSE06": -0.472}}, "transverse_magnetoresistance_at_100_T_nm_percent": {"r²SCAN": 0.027, "PBEsol": 0.027, "LAK": 0.027, "HSE06": 0.028}}, "structure_in_r²SCAN": {"conventional_cell": {"lengths_A": [5.2464, 5.2464, 7.9358], "angles_deg": [90.0, 90.0, 120.0]}, "primitive_vectors_A": [[5.2464, 0.0, 0.0], [-2.6232, 4.5435, 0.0], [0.0, 0.0, 7.9358]], "fractional_sites": [["Lu", 0.5, 0.0, 0.0], ["Lu", 0.0, 0.5, 0.6667], ["Lu", 0.5, 0.5, 0.3333], ["Pt", 0.1523, 0.3046, 0.0], ["Pt", 0.6954, 0.8477, 0.6667], ["Pt", 0.1523, 0.8477, 0.3333], ["Pt", 0.8477, 0.6954, 0.0], ["Pt", 0.3046, 0.1523, 0.6667], ["Pt", 0.8477, 0.1523, 0.3333], ["B", 0.5, 0.0, 0.5], ["B", 0.0, 0.5, 0.1667], ["B", 0.5, 0.5, 0.8333]]}, "notes_on_the_results": {"doubts": ["The mean Hall coefficient's sign depends on the scattering: r²SCAN's for equal paths is the opposite of that for equal times, and so may be wrong."]}, "run_times": ["r²SCAN relaxation of the crystal, with a search for lower electronic states, in our DFT code (12 atoms): 209 s on 32 vCPUs (Intel Xeon).", "r²SCAN Fermi sheets at 295 K, with their orbits in a magnetic field, in our DFT code (12 atoms): 117 s on 16 vCPUs (AMD EPYC).", "r²SCAN Fermi sheets at 0 K, with their orbits in a magnetic field, in our DFT code, 2 runs (12 atoms): 57 to 77 s each on 16 vCPUs (AMD EPYC, Intel Xeon).", "PBEsol Fermi sheets at 295 K, with their orbits in a magnetic field, in our DFT code (12 atoms): 82 s on 16 vCPUs (Intel Xeon).", "PBEsol Fermi sheets at 0 K, with their orbits in a magnetic field, in our DFT code (12 atoms): 42 s on 16 vCPUs (Intel Xeon).", "LAK Fermi sheets at 295 K, with their orbits in a magnetic field, in our DFT code (12 atoms): 158 s on 16 vCPUs (Intel Xeon).", "LAK Fermi sheets at 0 K, with their orbits in a magnetic field, in our DFT code (12 atoms): 47 s on 16 vCPUs (Intel Xeon).", "HSE06 Fermi sheets at 295 K, with their orbits in a magnetic field, in our DFT code (12 atoms): 238 s on 16 vCPUs (Intel Xeon).", "HSE06 Fermi sheets at 0 K, with their orbits in a magnetic field, in our DFT code (12 atoms): 144 s on 16 vCPUs (Intel Xeon).", "r²SCAN with spin–orbit coupling Fermi sheets at 295 K, with their orbits in a magnetic field, in our DFT code, in which at least one calculation stopped for want of memory: 329 s on 16 vCPUs (Intel Xeon).", "r²SCAN with spin–orbit coupling Fermi sheets at 295 K, with their orbits in a magnetic field, in our DFT code (12 atoms): 110 s on 16 vCPUs (AMD EPYC).", "r²SCAN with spin–orbit coupling Fermi sheets at 0 K, with their orbits in a magnetic field, in our DFT code (12 atoms): 262 s on 16 vCPUs (Intel Xeon).", "r²SCAN with spin–orbit coupling Fermi sheets at 295 K, for the sum over their triangles, in our DFT code (12 atoms): 1,763 s on 16 vCPUs (Intel Xeon)."]}